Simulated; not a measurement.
{"formula": "Mg2Ag2Zn", "space_group": "C2/m", "property": "relaxed structure and formation energy", "method": {"name": "r²SCAN", "program": "dft", "known_error": "On alloys and other crystals with few anions or none in our tests, it missed measured formation enthalpies by 0.05 eV per atom and volumes by 1.5% on average. Its competing phases and elements may have used any of our builds. Put on one zero, their energies agreed within 0.13 meV per atom in nine of ten, but about one magnetic run in fifty ended in another state."}, "notes": ["A learned potential took the relaxation's first steps, and DFT finished it. No distortion of lower symmetry was looked for, except any that an order of spins or orbitals brings, so the crystal may be unstable against one.", "The hull is built from a list of measured and predicted phases of these elements, in the same method. Most of those were relaxed by a learned potential and then loosely by DFT, which in a few left the potential's cell as it was.", "In our tests the cohesive energies of 22 transition metals missed by 0.4 eV per atom on average, and a compound carries its elements' errors in proportion.", "The states at the Fermi level are averaged over about 0.1 eV.", "A label such as Mg1 counts that element's sites, in the structure's order.", "The formation energy is relative to hcp Mg, fcc Ag and hcp Zn.", "Our list of phases has no other structure of this formula, so none was compared."], "values": {"formation_energy_eV_per_atom": -0.111, "energy_above_hull_meV_per_atom": 75, "cohesive_energy_eV_per_atom": 2.24, "band_gap_eV": 0.0, "states_at_fermi_level_per_eV_per_atom": 0.27, "unenhanced_sommerfeld_coefficient_mJ_per_K2_per_mol_of_atoms": 0.63, "density_g_per_cm3": 6.22, "volume_Å3_per_atom": 17.6, "magnetic_order": "none", "dimensions_of_bonding": 3, "is_polar": false, "nearest_neighbours_Å": {"Ag–Zn": 2.67, "Mg–Ag": 2.8}, "neighbours": {"Mg1": "7 Ag (5 at 2.80 to 2.87 and 2 at 3.22 Å), 3 Mg (1 at 2.89, 1 at 2.99 and 1 at 3.33 Å) and 4 Zn (1 at 2.90, 1 at 3.13 and 2 at 3.16 Å)", "Mg2": "6 Ag at 2.85 to 3.27 Å, 3 Zn (2 at 2.90 and 1 at 3.02 Å) and 5 Mg at 2.99 to 3.33 Å", "Ag1": "3 Zn (2 at 2.68 and 1 at 2.81 Å), 6 Mg at 2.83 to 3.22 Å and 2 Ag at 2.84 and 2.85 Å", "Ag2": "1 Zn at 2.67 Å, 2 Ag at 2.74 and 2.85 Å and 7 Mg (5 at 2.80 to 2.87 and 2 at 3.27 Å)", "Zn": "4 Ag (1 at 2.67, 2 at 2.68 and 1 at 2.81 Å) and 7 Mg at 2.90 to 3.16 Å"}, "lowest_mixture_of_other_formulas": [{"formula": "MgAgZn", "space_group": "Imma", "share_of_atoms": 0.6, "formation_energy_eV_per_atom": -0.17, "structure_is_by_analogy": true}, {"formula": "MgAg", "space_group": "Pm-3m", "share_of_atoms": 0.4, "formation_energy_eV_per_atom": -0.211, "structure_is_from": "the Materials Project"}], "energy_above_that_mixture_meV_per_atom": 75}, "structure": {"cell": {"a": 9.881, "b": 4.562, "c": 8.16, "beta": 106.89}, "sites": [["Mg", "4i", 0.0512, 0, 0.3514], ["Mg", "4i", 0.1627, 0, 0.0481], ["Ag", "4i", 0.3501, 0, 0.4332], ["Ag", "4i", 0.464, 0, 0.1503], ["Zn", "4i", 0.2542, 0, 0.7259]], "relaxed_in": "r²SCAN", "before_relaxation": {"source": "a calculated one from the Alexandria database", "space_group": "C2/m", "cell": {"a": 9.888, "b": 4.552, "c": 8.357, "beta": 105.89}, "sites": [["Mg", "4i", 0.0497, 0, 0.3507], ["Mg", "4i", 0.1612, 0, 0.0486], ["Ag", "4i", 0.3488, 0, 0.4358], ["Ag", "4i", 0.461, 0, 0.1494], ["Zn", "4i", 0.2546, 0, 0.7296]]}}, "notes_on_the_results": {"notes": ["No lower state came from starting with parallel spins."]}, "run_times": {"relaxation_and_ground_state": ["The learned potential PET-MAD, first guess at the structure, which DFT may not use (10 atoms): 15 s on 4 vCPUs (AMD EPYC).", "r²SCAN single point, 2 runs (10 atoms): 9 s (192 k-points, light settings) and 15 s (64 k-points, spin-polarised) on 4 vCPUs (Intel Xeon).", "r²SCAN single point, 3 runs (10 atoms): from 7 s (192 k-points, spin-polarised, light settings) to 11 s (480 k-points) on 16 vCPUs, summing to 28 s.", "r²SCAN relaxation, 2 runs (10 atoms): 14 s (240 k-points, 6 steps) and 17 s (480 k-points, 5 steps) on 16 vCPUs (AMD EPYC).", "r²SCAN single point with band energies (10 atoms, 288 k-points, bands at 369 k-points): 12 s on 16 vCPUs (AMD EPYC).", "Together these used 22 vCPU-minutes."]}}